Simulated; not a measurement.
{"formula": "C10H9BrCuNS", "space_group": "P-1", "property": "effective masses", "method": {"name": "r²SCAN+rVV10 without spin–orbit coupling or phonons, as the bare bands' conductivity masses, averaged over each edge's carriers at 300 K", "program": "The DFT code and BoltzTraP2 26.3.1"}, "notes": ["A carrier's mass is the harmonic mean over directions.", "The distance to the next band is the least at one k-point, among the states within 0.1 eV of the edge.", "A density-of-states mass gives the effective density of states at 300 K, and can lie under the conductivity mass where a band isn't parabolic.", "Values are capped at 50 mₑ. A heavier mass is only rough, and the interpolation's noise can make it far too light.", "Coordinates of k are in the reciprocal axes of the conventional cell.", "The remaining notes are on the crystal's structure and ground state.", "r²SCAN binds monovalent Cu in halides too weakly against divalent Cu and the metal, by 0.3 to 0.5 eV for each Cu atom in our tests against measurement. So it makes the real CuCl, CuBr and CuI unstable, and halides with less Cu too stable.", "r²SCAN+rVV10 puts Cu's and Ag's filled d levels too high, so such a compound's gap is typically 0.6 to 1.1 eV too narrow, and can close."], "values": {"electron_mass_mₑ": 9.3, "electron_masses_by_direction_mₑ": {"at 15° from a": 5.2, "at 9° from [111]": 13, "at 23° from [11−1]": 19}, "electron_density_of_states_mass_mₑ": 6.7, "effective_density_of_conduction_states_at_300_K_per_cm3": 4.3e+20, "conduction_bottom_at": "zone-boundary point k = (0, 0.5, −0.5)", "distance_to_the_next_conduction_band_eV": 0.12, "hole_mass_mₑ": "over 50", "hole_masses_by_direction_mₑ": {"at 14° from [011]": 23, "at 24° from [01−1]": "over 50", "normal to the bc plane": "over 50"}, "hole_density_of_states_mass_mₑ": 17, "effective_density_of_valence_states_at_300_K_per_cm3": 1.7e+21, "valence_top_at": "zone-boundary point k = (0.5, 0, −0.5)", "distance_to_the_next_valence_band_eV": 0.59}, "structure": {"cell": {"a": 7.515, "b": 7.844, "c": 9.336, "alpha": 94.02, "beta": 96.01, "gamma": 110.15}, "sites": [["N", "2i", 0.1444, 0.4594, 0.3297], ["H", "2i", -0.014, 0.4244, 0.1286], ["H", "2i", 0.0132, 0.6287, 0.236], ["H", "2i", 0.2264, 0.833, 0.4133], ["H", "2i", 0.2432, 0.9026, 0.1703], ["H", "2i", 0.3328, 0.5574, 0.0859], ["H", "2i", 0.3776, 0.9787, 0.6601], ["H", "2i", 0.4054, 0.47, 0.784], ["H", "2i", 0.4426, 0.8874, 0.0755], ["H", "2i", 0.4708, 0.7999, 0.8428], ["Cu", "2i", 0.0312, 0.1085, 0.1629], ["C", "2i", 0.0879, 0.5389, 0.2022], ["C", "2i", 0.1256, 0.2822, 0.3235], ["C", "2i", 0.2301, 0.568, 0.4605], ["C", "2i", 0.2582, 0.6398, 0.1326], ["C", "2i", 0.265, 0.7538, 0.4932], ["C", "2i", 0.2807, 0.4669, 0.565], ["C", "2i", 0.3176, 0.8187, 0.1258], ["C", "2i", 0.3505, 0.8347, 0.6319], ["C", "2i", 0.3681, 0.5492, 0.7035], ["C", "2i", 0.402, 0.7339, 0.7356], ["S", "2i", 0.2142, 0.2408, 0.4898], ["Br", "2i", 0.1996, 0.1737, 0.938]], "relaxed_in": "r²SCAN+rVV10", "starting_structure": "a measured one from the Crystallography Open Database"}, "ground_state": {"method": "r²SCAN+rVV10", "program": "dft", "energy_above_hull_meV_per_atom": 264, "magnetic_order": "none"}, "notes_on_the_results": {"notes": ["Holes, whose edge lies at the zone-boundary point k = (0.5, 0, −0.5): 23.3 mₑ at 14° from [011], 130 at 24° from [01−1] and 1000 normal to the bc plane, with a harmonic mean of 58. Their density-of-states mass, with all bands and valleys, is 16.6 mₑ. At the edge's own wavevector, the next band lies 0.62 eV lower. Among the states within 0.1 eV of the edge, that vertical distance falls to about 0.59 eV.", "The remaining notes are on the crystal's structure and ground state.", "Its volume ends 7% smaller than in the measured structure from which it began. The calculation leaves out thermal and zero-point expansion."], "on_the_method": {"known_error": "We have no test on crystals of molecules or on bands as narrow as its electrons' and holes', whose masses depend strongly on the functional, and whose real carriers often hop as small polarons."}}, "run_times": {"this_property": ["r²SCAN+rVV10 single point with band energies, 5 runs (46 atoms, 3×3×3 k-mesh): from 16 s (bands at 61 k-points) to 37 s (bands at 320 k-points) on 16 vCPUs (AMD EPYC), summing to 2.3 min.", "BoltzTraP2, band interpolation and Boltzmann transport (46 atoms, 3 bands, 415 irreducible k-points): 4 s on 4 vCPUs (Intel Xeon).", "Together these used 38 vCPU-minutes."]}}